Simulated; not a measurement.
{"formula": "Y2NiTe", "space_group": "R3m", "property": "orbital make-up of the electronic states", "method": {"name": "r²SCAN+rVV10, with Löwdin's projections of the states", "program": "our DFT code", "known_error": "In our tests on 61 crystals, our DFT code and VASP agreed within 0.05 eV on a centre and 1 point on a share nine times in ten, but another choice of orbitals often changes a share by 10 to 60% of itself, and typically moves a centre by 0.1 eV, or by 0.3 for an early metal's d and 0.7 for a metal's p."}, "notes": ["Our DFT code projects the states on free atoms' orbitals, made orthogonal by Löwdin's method, and our own script averages over energy, so counts and shares are approximate.", "A shell's centre is the mean energy of the middle 80% of its filled states, over all its element's atoms, and its marks are the means around their 10% and 90% points. Its count includes its share of the bonds, so a formally empty shell has one too.", "Energies are from the Fermi level, and states are counted down to −12 eV, or −17 for Y 4d, Te 5s and Te 5p. A shell may have gaps between its marks, so its centre is a mean and needn't be a level. Weight in a distant band can pull a mark far out, and the centre too.", "Densities of states are of both spins, and are converged to about 5%, except beside narrow peaks and in dips. Those at the Fermi level are averaged over about 0.1 eV, so beside a steep edge they take in its tail.", "The rest of the states lies in shells that aren't named, such as most elements' outer s, or in no orbital, as between the atoms. Most metals' empty p shells aren't projected on, so their neighbours' counts and shares take in part of that weight.", "The d shell of Y is wide enough to take in part of the neighbours' states, so its weight in the filled states and at the Fermi level can be too high.", "These states are calculated without spin–orbit coupling, which would split Te 5p."], "values": {"filled_shells": {"Y 4d": {"electrons_per_atom": 2.1, "centre_eV": -2.32, "lower_mark_eV": -5.6, "upper_mark_eV": -0.5}, "Ni 3d": {"electrons_per_atom": 8.9, "centre_eV": -1.98, "lower_mark_eV": -2.5, "upper_mark_eV": -1.6}, "Te 5s": {"electrons_per_atom": 1.7, "centre_eV": -11.9, "lower_mark_eV": -12.3, "upper_mark_eV": -10.5}, "Te 5p": {"electrons_per_atom": 4.6, "centre_eV": -3.53, "lower_mark_eV": -4.9, "upper_mark_eV": -1.9}}, "states_at_the_fermi_level_per_eV_per_atom": 0.32, "mean_states_per_eV_per_atom_in_ranges_from_the_fermi_level": {"−1.5 to 0 eV": 0.35, "−0.3 to 0 eV": 0.26, "0 to 0.3 eV": 0.42, "0 to 1.5 eV": 0.83}, "shares_at_the_fermi_level_percent": {"Y 4d": 64, "Ni 3d": 13, "Te 5p": 5, "the rest": 17}, "states_at_the_fermi_level_per_eV_per_atom_of_its_element": {"Y 4d": 0.41, "Ni 3d": 0.17, "Te 5s": 0.006, "Te 5p": 0.063}}, "structure": {"cell": {"a": 4.089, "c": 21.166}, "sites": [["Y", "3a", 0, 0, 0], ["Y", "3a", 0, 0, 0.1977], ["Ni", "3a", 0, 0, 0.5966], ["Te", "3a", 0, 0, 0.4327]], "relaxed_in": "r²SCAN+rVV10", "starting_structure": "a calculated one from the Alexandria database"}, "ground_state": {"method": "r²SCAN+rVV10", "program": "our DFT code", "energy_above_hull_meV_per_atom": 110, "magnetic_order": "none"}, "notes_on_the_results": {"notes": ["Within 1.5 eV of the Fermi level the density of states, per eV and atom and averaged over about 0.1 eV, is highest (1.64) at +0.90 eV. It stays above half of that from +0.68 to +1.08 eV. Within 1.5 eV of the Fermi level it is lowest (0.033) at −1.30 eV."]}, "run_times": {"this_property": ["Our DFT code, r²SCAN+rVV10 single point with density of states (4 atoms, 10×10×10 k-mesh, 19×19×19 k-mesh for the density of states): 35 s on 16 vCPUs (Intel Xeon)."]}}